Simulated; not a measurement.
{"formula": "ScGaTe2", "space_group": "R-3m", "property": "band gap", "method": {"name": "HSE06, without phonons or spin–orbit coupling, but for the values that name the coupling", "program": "dft", "known_error": "In our tests HSE06 closed several narrow gaps, of up to 0.3 eV, and an optical one of 0.75 eV. A zero can also be false where the real crystal has a lower symmetry."}, "notes": ["The calculation keeps the crystal's symmetry, so it could miss a gap that needs orbitals or charges to order, or atoms to pair."], "values": {"band_gap_eV": 0.0, "band_gap_with_spin_orbit_eV": 0.0}, "structure": {"cell": {"a": 4.164, "c": 22.072}, "sites": [["Sc", "3a", 0, 0, 0], ["Ga", "3b", 0, 0, 0.5], ["Te", "6c", 0, 0, 0.2564]], "relaxed_in": "r²SCAN+rVV10", "starting_structure": "a calculated one from the Alexandria database"}, "ground_state": {"method": "r²SCAN+rVV10", "program": "dft", "energy_above_hull_meV_per_atom": 87, "band_gap_eV": 0.0, "band_gap_with_spin_orbit_eV": 0.0, "magnetic_order": "none"}, "notes_on_the_results": {"notes": ["The valence and conduction bands overlap, by at least 0.53 eV.", "When HSE06 is made self-consistent with spin–orbit coupling, any gap is still under 0.05 eV."]}, "run_times": {"this_property": ["HSE06 single point with band energies (4 atoms, 196 k-points, bands at 2 k-points): 24 s on 16 vCPUs (AMD EPYC).", "HSE06+SOC single point with band energies (4 atoms, 196 k-points, bands at 2 k-points): 2.4 min on 16 vCPUs (AMD EPYC).", "Together these used 45 vCPU-minutes."]}}